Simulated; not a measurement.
{"material": "amorphous Sb₅₀Ge₁₃Te₂₀Se₁₇", "family": "selector and phase-change alloys", "design": {"base": "Sb", "second": "Ge", "second_percent": 13, "third": "Se", "third_percent": 17, "fourth": "Te", "fourth_percent": 20}, "nominal_atomic_percent": {"Ge": 13.0, "Sb": 50.0, "Se": 17.0, "Te": 20.0}, "method": "One cell of this glass, which learned potentials quenched from the melt and DFT then relaxed. One cell's values scatter about the glass's. The melts were cooled under a load, which was chosen to bring six trial glasses near their measured densities. So fast a quench leaves more disorder than a real glass has, and the composition may really crystallise or unmix. The cells were relaxed in r²SCAN+rVV10 at one k-point, without spin, first by VASP and then more tightly by our DFT code, which moved this cell's atoms by up to 1.34 Å. The density, the neighbours, the spectrum and HSE06's levels are our DFT code's, of the cells as it left them. The moduli, the formation energy and any dielectric constant are VASP's, of the cells as VASP had left them. A cell counts as relaxed if no force is over 0.15 eV/Å. A learned potential proposes how the ions follow a strain or a field, and directions in which it slides are pinned. That can leave one cell's modulus a fifth too high. The moduli are Voigt's averages, an upper bound. Neighbours are counted within 0.4 Å of the sum of their covalent radii but not across four-membered rings, and their means are over the atoms. The mean bond length averages each kind of bond's median. The formation energy is from the elements' crystals and molecules, whose runs had their own cutoff and k-meshes, with no correction. The electrons' responses are plain r²SCAN's. The spectrum is our DFT code's, of independent electrons on a 2×2×2 mesh, with the empty bands raised by HSE06's shift. Tauc's line is fitted where α is 100,000 to 400,000 per cm. The index is at 1550 nm, from that spectrum alone. The index leaves out the defects' absorption, below the Tauc gap or under 0.25 eV in r²SCAN. A nearly gapless cell's index can be a fifth from the others'. In plain r²SCAN this cell's gap is 0.38 eV at Γ, but 0.04 eV on the spectrum's mesh, so a gap at Γ overstates its band gap.", "check_against_measurements": {"summary": "Against measurements on chalcogenide films and glasses, this method's mean error, and its root-mean-square error in a change, were: density 3% low and 4% (32 cases, and 1 with no value); Young's modulus 14% low and 20% (32 cases); index 7% high and 11% (18 cases); dielectric constant κ 4% high and 24% (8 cases, and 2 with no value); Tauc gap 22% low and 29% (27 cases). Over amorphous materials of all sorts, they were 1% high and 2% for 50 bond lengths, and 1% high and 13% for 53 coordination numbers. Between like materials the Tauc gap did no better than predicting no change. There were too few cases to judge dielectric constant κ. No formation energy or thermal conductivity was compared. The check didn't have our DFT code's relaxation, spectra and levels, so the errors with those are untested.", "properties": {"density": {"bar": "met", "least_change_taken_as_resolved": "10%"}, "Young's modulus": {"bar": "missed, with an error in a change of 20%, against a bar of 13% and 44% for predicting no change", "least_change_taken_as_resolved": "22%"}, "refractive index": {"bar": "missed, with an error in a change of 11%, against a bar of 3.5% and 22% for predicting no change", "least_change_taken_as_resolved": "13%"}, "mean bond length": {"bar": "missed, with an error in a change of 2.7% among films, against a bar of 2% and 22% for predicting no change", "least_change_taken_as_resolved": "4%"}, "mean coordination number": {"bar": "missed, with an error in a change of 13% (15% among films), against a bar of 10% and 69% for predicting no change", "least_change_taken_as_resolved": "17%"}}, "failed": {"Tauc gap, between like materials": "an error in a change of 29%, against a bar of 9% and 24% for predicting no change"}}, "atoms_in_the_cell": {"Ge": 13, "Sb": 50, "Se": 17, "Te": 20}, "density_g_per_cm3": 5.807, "youngs_modulus_gpa": null, "mean_coordination": 2.92, "mean_bond_length_angstrom": 2.791, "formation_energy_ev_per_atom": 0.031, "refractive_index": 5.431, "tauc_gap_ev": 0.238, "bulk_modulus_gpa": null, "shear_modulus_gpa": null, "hse06_gap_between_levels_at_gamma_ev": 0.492, "failures": ["It gave no response to a field. As VASP had left it, its gap in r²SCAN is under 0.25 eV, which is too narrow for a finite field."], "structure_from_the_learned_potential": {"cubic_cell_side_angstrom": 14.539, "positions_angstrom": {"Ge": [[14.119, 14.0, 12.544], [11.87, 2.536, 6.874], [4.422, 13.6, 5.101], [10.901, 12.299, 14.248], [9.388, 14.228, 13.857], [0.106, 12.421, 8.883], [8.618, 11.661, 9.441], [10.069, 14.421, 11.404], [8.6, 10.621, 5.912], [6.588, 4.176, 13.718], [9.507, 3.536, 12.035], [9.15, 2.787, 5.064], [11.356, 10.683, 12.425]], "Sb": [[2.552, 1.873, 7.395], [12.063, 8.428, 10.336], [4.241, 4.032, 0.439], [3.354, 8.399, 11.297], [13.568, 6.366, 4.789], [10.969, 5.34, 13.56], [13.673, 2.167, 11.991], [4.449, 11.324, 13.949], [1.55, 12.507, 2.384], [12.394, 4.827, 2.635], [11.018, 13.812, 6.284], [6.552, 11.109, 7.708], [6.763, 2.664, 9.665], [4.319, 0.823, 0.97], [6.878, 5.911, 5.345], [9.779, 5.469, 5.204], [8.772, 10.14, 11.684], [1.666, 0.038, 0.262], [13.503, 10.444, 5.873], [0.518, 14.315, 4.447], [4.673, 7.673, 6.619], [12.344, 8.578, 14.304], [6.662, 1.92, 4.46], [3.883, 11.92, 8.981], [6.796, 13.999, 6.368], [0.192, 5.595, 1.021], [6.808, 6.35, 12.132], [4.982, 7.438, 2.557], [14.289, 1.288, 1.941], [10.082, 6.571, 2.55], [6.111, 4.456, 2.84], [12.722, 12.634, 4.219], [7.557, 11.564, 1.743], [2.284, 12.691, 6.58], [2.827, 9.227, 8.578], [4.416, 12.803, 2.534], [9.554, 1.471, 1.43], [11.818, 4.745, 8.75], [12.87, 7.239, 7.749], [12.876, 5.843, 11.412], [1.05, 7.504, 3.047], [1.089, 10.011, 12.169], [11.965, 8.658, 4.041], [3.041, 1.71, 11.054], [14.503, 3.661, 8.878], [4.889, 0.122, 12.73], [3.691, 4.636, 7.871], [5.144, 9.737, 4.576], [7.238, 1.929, 12.49], [8.459, 4.283, 1.178]], "Se": [[10.836, 2.051, 10.637], [6.276, 8.619, 8.543], [14.509, 7.726, 13.076], [0.297, 9.968, 9.155], [9.508, 8.371, 9.905], [5.018, 10.424, 11.539], [7.654, 9.171, 4.038], [6.235, 3.842, 6.767], [9.374, 2.161, 7.33], [7.495, 12.759, 13.82], [4.594, 4.042, 10.354], [13.657, 9.4, 1.827], [8.339, 14.014, 9.808], [7.308, 0.485, 2.262], [2.273, 10.141, 0.058], [8.592, 12.707, 4.654], [12.804, 0.55, 7.9]], "Te": [[3.511, 6.772, 0.171], [10.826, 11.324, 7.927], [3.522, 1.523, 4.718], [8.95, 7.423, 13.631], [4.94, 0.424, 8.636], [12.376, 2.602, 14.427], [13.345, 12.863, 0.303], [10.238, 10.684, 1.636], [8.439, 5.122, 10.128], [11.384, 1.676, 4.208], [1.311, 3.54, 2.638], [3.213, 5.882, 4.339], [1.744, 10.251, 5.188], [10.365, 8.055, 6.558], [1.342, 6.087, 9.258], [1.631, 3.188, 13.048], [1.752, 13.127, 11.03], [0.316, 3.495, 6.087], [6.266, 9.377, 0.44], [12.242, 12.777, 10.836]]}}, "structure_relaxed_by_dft": {"cubic_cell_side_angstrom": 14.619, "positions_angstrom": {"Ge": [[13.844, 14.246, 12.304], [11.663, 2.802, 6.595], [4.517, 13.781, 5.202], [11.238, 12.222, 13.986], [9.71, 14.147, 13.537], [0.124, 12.731, 8.829], [8.702, 11.672, 9.777], [10.242, 14.612, 11.152], [8.676, 10.706, 5.982], [6.682, 3.983, 13.812], [9.492, 3.513, 12.12], [8.897, 2.66, 4.901], [11.368, 10.08, 12.748]], "Sb": [[2.385, 2.025, 7.383], [12.191, 9.346, 10.123], [4.455, 3.929, 0.742], [3.195, 8.109, 11.207], [13.681, 6.964, 4.73], [10.901, 5.348, 13.524], [13.772, 2.352, 12.009], [4.555, 11.145, 13.821], [1.505, 12.389, 2.872], [12.479, 4.862, 3.218], [11.091, 14.079, 6.289], [6.747, 11.276, 7.876], [6.657, 2.534, 9.813], [4.37, 0.626, 0.951], [6.58, 5.801, 5.224], [9.472, 5.332, 5.311], [8.803, 9.547, 12.078], [1.65, 0.428, 0.178], [13.5, 10.812, 5.886], [0.527, 14.5, 4.599], [5.117, 7.874, 6.984], [12.35, 8.402, 0.094], [6.695, 1.445, 3.838], [4.007, 11.444, 9.052], [6.862, 14.075, 6.53], [0.014, 5.53, 1.339], [6.507, 6.088, 12.103], [5.084, 7.568, 2.864], [14.501, 1.439, 2.23], [10.074, 6.342, 2.677], [6.487, 4.109, 2.775], [12.762, 12.941, 4.144], [7.658, 12.09, 1.479], [2.604, 12.817, 6.96], [2.73, 8.94, 8.423], [4.355, 12.76, 2.681], [10.116, 1.386, 1.024], [11.812, 5.082, 8.628], [13.016, 7.469, 7.617], [12.731, 6.567, 11.076], [1.177, 7.756, 2.907], [1.099, 9.866, 12.396], [11.967, 9.13, 4.01], [2.931, 1.44, 11.04], [14.301, 3.657, 8.9], [4.841, 14.558, 12.661], [3.742, 4.566, 7.944], [5.398, 9.871, 4.834], [7.165, 1.667, 12.561], [8.923, 4.179, 0.95]], "Se": [[11.014, 2.215, 10.635], [7.022, 8.614, 8.498], [14.507, 7.712, 13.373], [0.244, 10.327, 9.319], [9.845, 8.015, 10.234], [5.149, 9.799, 11.635], [7.805, 9.161, 4.22], [6.046, 3.884, 6.95], [9.261, 2.061, 7.203], [7.756, 12.689, 13.504], [4.509, 3.95, 10.444], [13.727, 9.784, 1.813], [8.448, 14.112, 9.714], [7.692, 0.524, 1.582], [2.459, 9.945, 0.057], [8.447, 12.828, 4.742], [12.907, 0.917, 7.572]], "Te": [[3.687, 6.688, 0.409], [10.838, 11.468, 8.074], [3.602, 1.646, 4.855], [8.462, 7.215, 13.829], [4.586, 0.276, 8.693], [12.534, 2.991, 14.389], [13.654, 12.967, 14.591], [10.333, 11.174, 1.61], [8.309, 4.981, 10.173], [11.102, 1.451, 4.052], [1.515, 3.665, 2.866], [3.113, 6.305, 4.544], [1.732, 10.611, 5.158], [10.493, 8.188, 6.515], [0.817, 5.706, 10.53], [1.722, 2.907, 13.372], [1.5, 13.405, 11.222], [0.483, 4.053, 6.228], [6.347, 9.607, 0.744], [12.273, 13.046, 10.545]]}}, "structure_as_vasp_had_left_it": {"cubic_cell_side_angstrom": 14.57, "positions_angstrom": {"Ge": [[13.99, 14.063, 12.502], [11.818, 2.69, 6.677], [4.515, 13.644, 5.176], [11.044, 12.244, 14.155], [9.523, 14.167, 13.687], [0.292, 12.797, 8.924], [8.743, 11.656, 9.624], [10.269, 14.501, 11.277], [8.553, 10.548, 5.995], [6.597, 4.133, 13.822], [9.552, 3.596, 12.063], [9.071, 2.757, 4.886], [11.516, 10.409, 12.564]], "Sb": [[2.416, 1.93, 7.348], [12.18, 8.512, 10.337], [4.213, 3.961, 0.58], [3.123, 8.314, 11.251], [13.516, 6.516, 4.744], [10.972, 5.39, 13.591], [13.855, 2.189, 11.969], [4.39, 11.33, 13.814], [1.582, 12.482, 2.452], [12.317, 4.776, 2.782], [11.097, 13.89, 6.425], [6.63, 11.236, 7.896], [6.807, 2.623, 9.745], [4.387, 0.776, 0.989], [6.699, 5.91, 5.202], [9.603, 5.472, 5.253], [8.862, 9.933, 11.899], [1.713, 0.018, 0.352], [13.487, 10.493, 5.899], [0.527, 14.313, 4.49], [4.862, 7.743, 6.721], [12.276, 8.406, 14.447], [6.789, 1.53, 4.129], [3.988, 11.919, 9.159], [6.89, 14.036, 6.532], [0.042, 5.519, 1.122], [6.677, 6.321, 12.19], [4.974, 7.506, 2.766], [14.371, 1.34, 1.995], [10.026, 6.525, 2.569], [6.124, 4.094, 2.882], [12.726, 12.707, 4.277], [7.602, 11.633, 1.737], [2.368, 12.7, 6.637], [2.779, 9.296, 8.545], [4.463, 12.817, 2.584], [9.817, 1.451, 1.213], [11.776, 4.843, 8.66], [12.869, 7.366, 7.738], [12.91, 5.904, 11.417], [0.977, 7.592, 2.98], [0.895, 9.971, 12.21], [11.89, 8.817, 4.023], [3.045, 1.64, 11.112], [14.481, 3.79, 8.909], [4.977, 0.072, 12.722], [3.743, 4.537, 7.814], [5.131, 9.863, 4.683], [7.284, 1.864, 12.581], [8.497, 4.225, 1.248]], "Se": [[10.971, 2.163, 10.626], [6.413, 8.64, 8.605], [14.496, 7.637, 13.218], [0.34, 10.276, 8.983], [9.643, 8.276, 10.018], [4.982, 10.179, 11.512], [7.61, 9.357, 3.957], [6.102, 3.901, 6.836], [9.337, 2.092, 7.176], [7.615, 12.662, 13.719], [4.572, 3.937, 10.359], [13.691, 9.447, 1.826], [8.554, 14.067, 9.688], [7.61, 0.301, 1.97], [2.22, 10.096, 14.5], [8.648, 12.732, 4.879], [12.952, 0.817, 7.753]], "Te": [[3.559, 6.736, 0.32], [10.953, 11.363, 8.058], [3.576, 1.542, 4.785], [8.77, 7.414, 13.727], [4.797, 0.387, 8.641], [12.515, 2.77, 14.351], [13.492, 12.835, 0.215], [10.33, 10.848, 1.697], [8.306, 5.141, 10.152], [11.215, 1.445, 4.027], [1.374, 3.585, 2.724], [3.151, 6.009, 4.464], [1.746, 10.324, 5.158], [10.274, 8.146, 6.48], [0.876, 6.429, 9.382], [1.747, 3.276, 13.068], [1.69, 13.177, 11.334], [0.388, 3.77, 6.113], [6.153, 9.453, 0.518], [12.372, 12.886, 10.707]]}}, "notes_on_the_results": {"why_null": "Values of youngs_modulus_gpa, bulk_modulus_gpa and shear_modulus_gpa that aren't known to be sound are left out."}, "run_times": ["melt and quench on a learned NEP in LAMMPS, and an anneal on PET-MAD-S 1.6, 6 runs (100 atoms): 942 to 1,284 s each on 4 vCPUs (AMD EPYC, Intel Xeon).", "r²SCAN+rVV10 relaxation in our DFT code, 6 runs (100 atoms): 82 to 337 s each on 8 vCPUs (AMD EPYC, Intel Xeon).", "r²SCAN optical spectrum and HSE06 levels in our DFT code, 6 runs (100 atoms): 100 to 360 s each on 16 vCPUs (AMD EPYC, Intel Xeon)."]}